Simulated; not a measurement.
{"formula": "CaPa2MoO8", "space_group": "Cmmm", "property": "electric field gradients and quadrupole couplings", "method": {"name": "r²SCAN", "program": "dft", "known_error": "In our tests on 74 crystals, none a known magnet or with a U, 83 quadrupole couplings lay typically 10% from the measured ones, but small ones can be far off, and in four salts with nearly degenerate d orbitals Fe's Mössbauer splittings were mostly 1.6 to 3 times too large."}, "notes": ["The gradients are for atoms at rest. Vzz is the tensor's principal value of largest size. A coupling is the size of eQVzz/h, for the isotope's tabulated quadrupole moment Q (Stone, IAEA, INDC(NDS)-0833, 2021). A site's number counts its element's sites in the structure's order.", "Spin–orbit coupling is left out, which can move the gradients at and beside Pa. In our tests it moved some heavy elements' by next to nothing, and Bi's in Bi₂Se₃ by over half.", "The gradients are those of the magnetic state, whose order, uneven filling of the orbitals or slight distortion can give a site a gradient or an asymmetry that the structure's symmetry forbids. Where it makes a site's atoms differ, the largest is given. An NQR line leaves out the hyperfine field of that order, which would split it.", "The remaining notes are on the crystal's structure and ground state.", "Few compounds of Pa have been made, so a missing competing phase is likelier than usual.", "r²SCAN can choose the wrong magnetic order, or give one to a crystal that really has none."], "caution": "Some of these results are doubtful; see the notes after them.", "values": {"sites": {"Ca": {"Vzz_1e21_V_per_m2": 4.9, "asymmetry": 0.65, "isotope": "43Ca", "quadrupole_coupling_size_MHz": 4.83, "highest_NQR_line_MHz": 0.99}, "Pa": {"Vzz_1e21_V_per_m2": null}, "Mo": {"Vzz_1e21_V_per_m2": 7.32, "asymmetry": 0.67, "isotope": "95Mo", "quadrupole_coupling_size_MHz": 3.89, "highest_NQR_line_MHz": 1.09}, "O1": {"Vzz_1e21_V_per_m2": -0.7, "asymmetry": 0.87, "Vzz_axis": "along b (towards a neighbouring Ca)", "isotope": "17O", "quadrupole_coupling_size_MHz": 0.436, "highest_NQR_line_MHz": 0.118}, "O2": {"Vzz_1e21_V_per_m2": 4.69, "asymmetry": 0.59, "Vzz_axis": "along b (towards a neighbouring Mo)", "isotope": "17O", "quadrupole_coupling_size_MHz": 2.9, "highest_NQR_line_MHz": 0.821}, "O3": {"Vzz_1e21_V_per_m2": 2.44, "asymmetry": 0.91, "Vzz_axis": "towards a neighbouring Mo", "isotope": "17O", "quadrupole_coupling_size_MHz": 1.51, "highest_NQR_line_MHz": 0.405}}}, "structure": {"cell": {"a": 6.952, "b": 7.021, "c": 7.019}, "sites": [["Ca", "2a", 0, 0, 0], ["Pa", "4l", 0, 0.5, 0.2534], ["Mo", "2d", 0, 0, 0.5], ["O", "4i", 0, 0.3198, 0], ["O", "4j", 0, 0.3023, 0.5], ["O", "8o", 0.1923, 0, 0.285]], "relaxed_in": "r²SCAN", "starting_structure": "a calculated one from the Alexandria database"}, "ground_state": {"method": "r²SCAN", "program": "dft", "energy_above_hull_meV_per_atom": 175, "magnetic_order": "ferromagnetic", "kind_of_order_is_decided_in_this_method": false}, "notes_on_the_results": {"notes": ["In 10²¹ V/m², Vzz comes out as +59.1 (asymmetry 0.71) at Pa. That isn't given as a value, since the f shell may be partly filled, and this calculation can't be relied on for which of its orbitals are filled.", "By Löwdin's projections, O1's p orbital along the axis of Vzz holds 1.61 electrons, and the two across it 1.60 each on average; O2's p orbital along the axis of Vzz holds 1.54 electrons, and the two across it 1.64 each on average; O3's p orbital along the axis of Vzz holds 1.58 electrons, and the two across it 1.65 each on average. These counts move charge from anions to cations, so they compare only between sites with like neighbours, and to about 0.03 electron. In our tests an imbalance of under 0.2 electron followed the gradient poorly.", "Where the asymmetry is near 1, Vzz's sign and axis say little.", "The remaining notes are on the crystal's structure and ground state.", "The magnetic order is undecided, since the lowest states are too close to rank with confidence.", "The gap depends on the order: in r²SCAN and on the same k-points, another state, with opposed spins and no net moment, has a gap that is 0.29 eV wider.", "Without a U, the gap in r²SCAN of a compound with moments on an open d shell can be several times too narrow."]}, "run_times": {"this_property": ["r²SCAN single point with electric field gradients (12 atoms, 256 k-points, spin-polarised): 17 s on 16 vCPUs (AMD EPYC).", "r²SCAN single point (12 atoms, 256 k-points, spin-polarised): 18 s on 16 vCPUs (AMD EPYC).", "Together these used 9.3 vCPU-minutes."]}}